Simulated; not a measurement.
{"formula": "C12H17FN2O3", "space_group": "P-1", "property": "band gap under pressure", "method": {"name": "r²SCAN+rVV10, from cells of slightly less and more volume with the shape and atoms relaxed, at 0 K", "program": "dft", "known_error": "In our tests of r²SCAN on nine mostly stiff crystals without moments, the gap's dE/d ln V was on average 1.0 eV from the measured one and its dE/dP 7 meV per GPa, though a soft crystal's error per GPa can be many times that."}, "notes": ["Its molecules, chains or layers are only weakly bound to one another, so the modulus, and any slope per GPa, is rough.", "The remaining notes are on the crystal's structure and ground state.", "In a crystal of molecules, the gap in r²SCAN+rVV10 was typically 35 to 45% narrower than by G₀W₀ in our tests."], "caution": "Some of these results are doubtful; see the notes after them.", "structure": {"cell": {"a": 5.299, "b": 9.473, "c": 12.088, "alpha": 81.04, "beta": 85.97, "gamma": 80.74}, "sites": [["C", "2i", 0.0273, 0.2887, 0.0375], ["C", "2i", 0.1307, 0.7643, 0.0436], ["C", "2i", 0.1993, 0.1662, 0.1052], ["C", "2i", 0.2533, 0.1852, 0.6143], ["C", "2i", 0.3029, 0.6429, 0.1125], ["C", "2i", 0.3379, 0.8293, 0.4912], ["C", "2i", 0.3435, 0.384, 0.4655], ["C", "2i", 0.3756, 0.2181, 0.1794], ["C", "2i", 0.3955, 0.0272, 0.3475], ["C", "2i", 0.41, 0.701, 0.5528], ["C", "2i", 0.4703, 0.699, 0.1877], ["C", "2i", 0.4595, 0.9088, 0.7537], ["H", "2i", 0.0032, 0.8255, 0.1007], ["H", "2i", 0.0199, 0.3772, 0.5684], ["H", "2i", 0.0825, 0.0927, 0.1565], ["H", "2i", 0.0998, 0.65, 0.905], ["H", "2i", 0.1444, 0.3655, 0.9906], ["H", "2i", 0.1527, 0.893, 0.5034], ["H", "2i", 0.1844, 0.5703, 0.1637], ["H", "2i", 0.2477, 0.8414, 0.9967], ["H", "2i", 0.2633, 0.2863, 0.236], ["H", "2i", 0.3173, 0.101, 0.0474], ["H", "2i", 0.2876, 0.8781, 0.7244], ["H", "2i", 0.3495, 0.7577, 0.2478], ["H", "2i", 0.3851, 0.9928, 0.8051], ["H", "2i", 0.423, 0.5773, 0.0559], ["H", "2i", 0.4113, 0.2272, 0.8617], ["H", "2i", 0.403, 0.3888, 0.7652], ["H", "2i", 0.5008, 0.2852, 0.1274], ["O", "2i", 0.0983, 0.1365, 0.682], ["O", "2i", 0.1936, 0.0866, 0.3832], ["O", "2i", 0.2703, 0.5034, 0.4124], ["N", "2i", 0.1966, 0.3191, 0.5506], ["N", "2i", 0.4987, 0.8885, 0.4076], ["F", "2i", 0.2532, 0.6439, 0.6325]], "relaxed_in": "r²SCAN+rVV10", "starting_structure": "a measured one from the Crystallography Open Database"}, "values": {"gap_slope_with_pressure_meV_per_GPa": -58.7, "gap_slope_with_log_volume_eV": 0.69, "least_direct_gap_slope_with_log_volume_eV": 0.69, "hydrostatic_bulk_modulus_GPa": 11.7}, "ground_state": {"method": "r²SCAN+rVV10", "program": "dft", "energy_above_hull_meV_per_atom": 176, "band_gap_eV": 3.17, "magnetic_order": "none"}, "notes_on_the_results": {"notes": ["With 2% less and more volume (steps of 0.02 in ln V), and the shape and atoms relaxed, the pressure changes by +0.25 and −0.21 GPa, which is a bulk modulus of 11.7 GPa. Each 1% of volume changes a by 0.30%, b by 0.50% and c by 0.30%, and the angles too.", "The r²SCAN+rVV10 gap changes by −13 meV when squeezed and by +14 meV when stretched, so dE/d ln V is 0.69 eV and dE/dP is −58.7 meV per GPa.", "The gap stays direct, so the least direct gap has nearly the same slope.", "A slope of under 1 eV in the volume is within the method's error, so even its sign is unsure.", "The remaining notes are on the crystal's structure and ground state.", "Its volume ends 6% smaller than in the measured structure from which it began. The calculation leaves out thermal and zero-point expansion."]}, "run_times": {"this_property": ["r²SCAN+rVV10 relaxation in a fixed cell, 11 runs (70 atoms, 80 k-points): from 56 s (1 step) to 3.2 min (8 steps) on 16 vCPUs (Intel Xeon), summing to 24 min.", "r²SCAN+rVV10 single point with band energies, 3 runs (70 atoms, 16 k-points): from 21 s (bands at 43 k-points) to 47 s (bands at 49 k-points) on 16 vCPUs (Intel Xeon), summing to 96 s.", "Together these used 6.9 vCPU-hours."]}}